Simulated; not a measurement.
{"series": "ZnO with n Hf on cation sites and n cation vacancies, in a cell of 48 formula units, stress-free", "what_changes": "the number n", "about": "These values are gathered from the members' own records, and the series may have further members that aren't given here. A pair of members is compared in the methods that have both. The methods disagree on it if two put it in opposite orders, each by more than any stated margin, and it's otherwise too close to tell if one is within that margin. Signs are counted likewise. A percentage is null where the mean size is within the margin. Agreement between methods doesn't show that they're right.", "quantities": [{"quantity": "the rock salt phase's energy over the wurtzite phase's, in meV per formula unit", "methods_and_checks": ["DFT, from structures that the learned potential PET-MAD proposed. Each semilocal functional has its own relaxations, and any other method is a single point on those of r²SCAN+rVV10. Rock salt's cations are always quasi-random. The nearest checks against measurements follow, for r²SCAN+rVV10. The dopant's share past which rock salt is lower than wurtzite, against where it first appears in films: 33% off on 4 values (mark 25%). This missed our marks. It's 49% against 35 to 40% in AlScN, 37% against 58% in ZnMgO, and 19% against 30% in AlCrN."], "members": [{"member": "n = 0 (Zn48O48)", "r²SCAN+rVV10": 151.7, "r²SCAN": 205.9, "PBEsol": 224.2, "LDA": 216.7, "HSE06": 263.4, "RPA@r²SCAN": 161.8}, {"member": "n = 1 (Zn46HfO48)", "r²SCAN+rVV10": 111.3, "r²SCAN": 164.5, "PBEsol": 182.1, "LDA": 171.6, "HSE06": 219.6}, {"member": "n = 2 (Zn44Hf2O48)", "r²SCAN+rVV10": 70.0, "r²SCAN": 121.6, "PBEsol": 139.3, "LDA": 126.2, "HSE06": 172.8}], "agreement": {"margin": 2.0, "all methods": {"on_each_member's_sign": {"agree": 3, "disagree": 0}, "on_each_pair's_order": {"agree": 3, "disagree": 0}}, "r²SCAN against r²SCAN+rVV10": {"on_each_member's_sign": {"agree": 3, "disagree": 0}, "on_each_pair's_order": {"agree": 3, "disagree": 0}, "mean_difference": 53.0, "mean_absolute_difference_as_percent_of_the_mean_size": 47.7, "mean_absolute_difference_in_changes_between_members_as_percent_of_their_mean_size": 3.2}, "PBEsol against r²SCAN+rVV10": {"on_each_member's_sign": {"agree": 3, "disagree": 0}, "on_each_pair's_order": {"agree": 3, "disagree": 0}, "mean_difference": 70.9, "mean_absolute_difference_as_percent_of_the_mean_size": 63.8, "mean_absolute_difference_in_changes_between_members_as_percent_of_their_mean_size": 3.9}, "LDA against r²SCAN+rVV10": {"on_each_member's_sign": {"agree": 3, "disagree": 0}, "on_each_pair's_order": {"agree": 3, "disagree": 0}, "mean_difference": 60.5, "mean_absolute_difference_as_percent_of_the_mean_size": 54.5, "mean_absolute_difference_in_changes_between_members_as_percent_of_their_mean_size": 10.8}, "HSE06 against r²SCAN+rVV10": {"on_each_member's_sign": {"agree": 3, "disagree": 0}, "on_each_pair's_order": {"agree": 3, "disagree": 0}, "mean_difference": 108.0, "mean_absolute_difference_as_percent_of_the_mean_size": 96.9, "mean_absolute_difference_in_changes_between_members_as_percent_of_their_mean_size": 10.9}}}, {"quantity": "the wurtzite phase's gap, in eV", "methods_and_checks": ["DFT, from structures that the learned potential PET-MAD proposed. Each semilocal functional has its own relaxations, and any other method is a single point on those of r²SCAN+rVV10. The gap counts a defect's level. The nearest checks against measurements follow. The HSE06 gap, against AlScN, AlBN, AlYN and ZnMgO films: 12% off on 13 values (mark 10%); the changes are 39% off; 7 of 8 go the right way. This missed our marks."], "members": [{"member": "n = 0 (Zn48O48)", "r²SCAN+rVV10": 1.21, "r²SCAN": 1.26, "PBEsol": 0.72, "LDA": 0.81, "HSE06": 2.57, "G₀W₀@r²SCAN": 3.09}, {"member": "n = 1 (Zn46HfO48)", "r²SCAN+rVV10": 1.04, "r²SCAN": 1.07, "PBEsol": 0.55, "LDA": 0.63, "HSE06": 2.33}, {"member": "n = 2 (Zn44Hf2O48)", "r²SCAN+rVV10": 1.01, "r²SCAN": 1.04, "PBEsol": 0.53, "LDA": 0.61, "HSE06": 2.26}], "agreement": {"margin": 0.03, "all methods": {"on_each_member's_sign": {"agree": 3, "disagree": 0}, "on_each_pair's_order": {"agree": 2, "disagree": 0, "too_close_to_tell": 1}}, "r²SCAN against r²SCAN+rVV10": {"on_each_member's_sign": {"agree": 3, "disagree": 0}, "on_each_pair's_order": {"agree": 2, "disagree": 0, "too_close_to_tell": 1}, "mean_difference": 0.0367, "mean_absolute_difference_as_percent_of_the_mean_size": 3.4, "mean_absolute_difference_in_changes_between_members_as_percent_of_their_mean_size": 10.0}, "PBEsol against r²SCAN+rVV10": {"on_each_member's_sign": {"agree": 3, "disagree": 0}, "on_each_pair's_order": {"agree": 2, "disagree": 0, "too_close_to_tell": 1}, "mean_difference": -0.487, "mean_absolute_difference_as_percent_of_the_mean_size": 44.8, "mean_absolute_difference_in_changes_between_members_as_percent_of_their_mean_size": 5.0}, "LDA against r²SCAN+rVV10": {"on_each_member's_sign": {"agree": 3, "disagree": 0}, "on_each_pair's_order": {"agree": 2, "disagree": 0, "too_close_to_tell": 1}, "mean_difference": -0.403, "mean_absolute_difference_as_percent_of_the_mean_size": 37.1, "mean_absolute_difference_in_changes_between_members_as_percent_of_their_mean_size": 5.0}, "HSE06 against r²SCAN+rVV10": {"on_each_member's_sign": {"agree": 3, "disagree": 0}, "on_each_pair's_order": {"agree": 2, "disagree": 0, "too_close_to_tell": 1}, "mean_difference": 1.3, "mean_absolute_difference_as_percent_of_the_mean_size": 119.6, "mean_absolute_difference_in_changes_between_members_as_percent_of_their_mean_size": 55.0}}}, {"quantity": "the barrier to uniform reversal by the layered hexagonal structure, in meV per formula unit", "methods_and_checks": ["DFT, from structures that the learned potential PET-MAD proposed. Each semilocal functional has its own relaxations, and any other method is a single point on those of r²SCAN+rVV10. A barrier is its top over the starting state, so it leaves out the larger climb from any lower structure on the way. Barriers have no measured values. The nearest checks against measurements follow, for r²SCAN+rVV10. The steepest slope of a uniform reversal's energy against its polarisation, in stress-free cells, against alloy films' coercive fields: 4.0 times as large on 9 values (mark 50%). This missed our marks. In clamped AlScN it's 6 times. Films switch by nuclei and moving walls. That slope's relative changes, against those of coercive fields: the changes are 39% off; 12 of 14 go the right way. This met our marks."], "members": [{"member": "n = 0 (Zn48O48)", "r²SCAN+rVV10": 107.6, "r²SCAN": 118.8, "PBEsol": 121.7, "LDA": 124.4, "HSE06": 131.2, "RPA@r²SCAN": 106.7}, {"member": "n = 1 (Zn46HfO48)", "r²SCAN+rVV10": 76.2, "r²SCAN": 86.6, "PBEsol": 90.0, "LDA": 91.0, "HSE06": 97.3}, {"member": "n = 2 (Zn44Hf2O48)", "r²SCAN+rVV10": 71.1, "r²SCAN": 80.5, "PBEsol": 84.1, "LDA": 85.1, "HSE06": 87.3}], "agreement": {"margin": 2.0, "all methods": {"on_each_member's_sign": {"agree": 3, "disagree": 0}, "on_each_pair's_order": {"agree": 3, "disagree": 0}}, "r²SCAN against r²SCAN+rVV10": {"on_each_member's_sign": {"agree": 3, "disagree": 0}, "on_each_pair's_order": {"agree": 3, "disagree": 0}, "mean_difference": 10.3, "mean_absolute_difference_as_percent_of_the_mean_size": 12.2, "mean_absolute_difference_in_changes_between_members_as_percent_of_their_mean_size": 4.9}, "PBEsol against r²SCAN+rVV10": {"on_each_member's_sign": {"agree": 3, "disagree": 0}, "on_each_pair's_order": {"agree": 3, "disagree": 0}, "mean_difference": 13.6, "mean_absolute_difference_as_percent_of_the_mean_size": 16.0, "mean_absolute_difference_in_changes_between_members_as_percent_of_their_mean_size": 3.0}, "LDA against r²SCAN+rVV10": {"on_each_member's_sign": {"agree": 3, "disagree": 0}, "on_each_pair's_order": {"agree": 3, "disagree": 0}, "mean_difference": 15.2, "mean_absolute_difference_as_percent_of_the_mean_size": 17.9, "mean_absolute_difference_in_changes_between_members_as_percent_of_their_mean_size": 7.7}, "HSE06 against r²SCAN+rVV10": {"on_each_member's_sign": {"agree": 3, "disagree": 0}, "on_each_pair's_order": {"agree": 3, "disagree": 0}, "mean_difference": 20.3, "mean_absolute_difference_as_percent_of_the_mean_size": 23.9, "mean_absolute_difference_in_changes_between_members_as_percent_of_their_mean_size": 20.3}}}, {"quantity": "the barrier on the lowest free path found, in meV per formula unit", "methods_and_checks": ["DFT, from structures that the learned potential PET-MAD proposed. Each semilocal functional has its own relaxations, and any other method is a single point on those of r²SCAN+rVV10. A barrier is its top over the starting state, so it leaves out the larger climb from any lower structure on the way. On a free path the rows of atoms needn't reverse in step, so its barrier depends on the cell's size. The main method is r²SCAN+rVV10. The other methods have only the saddle that is highest in the main one. Barriers have no measured values. The nearest checks against measurements follow, for r²SCAN+rVV10. The steepest slope of a uniform reversal's energy against its polarisation, in stress-free cells, against alloy films' coercive fields: 4.0 times as large on 9 values (mark 50%). This missed our marks. In clamped AlScN it's 6 times. Films switch by nuclei and moving walls. That slope's relative changes, against those of coercive fields: the changes are 39% off; 12 of 14 go the right way. This met our marks."], "members": [{"member": "n = 0 (Zn48O48)", "r²SCAN+rVV10": 66.9, "r²SCAN": 61.9, "PBEsol": 59.8, "LDA": 67.2, "HSE06": 55.7}, {"member": "n = 1 (Zn46HfO48)", "r²SCAN+rVV10": 56.3, "r²SCAN": 52.0, "PBEsol": 50.2, "LDA": 56.7, "HSE06": 46.6}, {"member": "n = 2 (Zn44Hf2O48)", "note": "Its own record lists a doubt. In r²SCAN, PBEsol and LDA no saddle was found near the free path's top, so it has no value there.", "r²SCAN+rVV10": 65.6, "HSE06": 80.7}], "agreement": {"margin": 2.0, "all methods": {"on_each_member's_sign": {"agree": 3, "disagree": 0}, "on_each_pair's_order": {"agree": 2, "disagree": 0, "too_close_to_tell": 1}}, "HSE06 against r²SCAN+rVV10": {"on_each_member's_sign": {"agree": 3, "disagree": 0}, "on_each_pair's_order": {"agree": 2, "disagree": 0, "too_close_to_tell": 1}, "mean_difference": -1.93, "mean_absolute_difference_as_percent_of_the_mean_size": 19.1, "mean_absolute_difference_in_changes_between_members_as_percent_of_their_mean_size": 248.1}, "r²SCAN against r²SCAN+rVV10": {"on_each_member's_sign": {"agree": 2, "disagree": 0}, "on_each_pair's_order": {"agree": 1, "disagree": 0}, "mean_difference": -4.65, "mean_absolute_difference_as_percent_of_the_mean_size": 7.5, "mean_absolute_difference_in_changes_between_members_as_percent_of_their_mean_size": 6.6}, "PBEsol against r²SCAN+rVV10": {"on_each_member's_sign": {"agree": 2, "disagree": 0}, "on_each_pair's_order": {"agree": 1, "disagree": 0}, "mean_difference": -6.6, "mean_absolute_difference_as_percent_of_the_mean_size": 10.7, "mean_absolute_difference_in_changes_between_members_as_percent_of_their_mean_size": 9.4}, "LDA against r²SCAN+rVV10": {"on_each_member's_sign": {"agree": 2, "disagree": 0}, "on_each_pair's_order": {"agree": 1, "disagree": 0}, "mean_difference": 0.35, "mean_absolute_difference_as_percent_of_the_mean_size": 0.6, "mean_absolute_difference_in_changes_between_members_as_percent_of_their_mean_size": 0.9}}}, {"quantity": "the polarisation that reverses by the layered hexagonal structure, in μC/cm²", "methods_and_checks": ["DFT, from structures that the learned potential PET-MAD proposed. Each semilocal functional has its own relaxations, and any other method is a single point on those of r²SCAN+rVV10. The nearest checks against measurements follow, for r²SCAN+rVV10. The polarisation, against the remanent one of AlScN, AlBN, AlYN, AlGdN, GaScN and ZnMgO films: 7% off on 15 values (mark 10%); the changes are 37% off; 6 of 6 go the right way. This met our marks."], "members": [{"member": "n = 0 (Zn48O48)", "r²SCAN+rVV10": 85.4, "r²SCAN": 84.9, "PBEsol": 85.6, "LDA": 88.3}, {"member": "n = 1 (Zn46HfO48)", "r²SCAN+rVV10": 80.1, "r²SCAN": 79.8, "PBEsol": 80.8, "LDA": 83.3}, {"member": "n = 2 (Zn44Hf2O48)", "r²SCAN+rVV10": 76.8, "r²SCAN": 76.6, "PBEsol": 77.6, "LDA": 79.9}], "agreement": {"margin": 0.3, "all methods": {"on_each_member's_sign": {"agree": 3, "disagree": 0}, "on_each_pair's_order": {"agree": 3, "disagree": 0}}, "r²SCAN against r²SCAN+rVV10": {"on_each_member's_sign": {"agree": 3, "disagree": 0}, "on_each_pair's_order": {"agree": 3, "disagree": 0}, "mean_difference": -0.333, "mean_absolute_difference_as_percent_of_the_mean_size": 0.4, "mean_absolute_difference_in_changes_between_members_as_percent_of_their_mean_size": 3.5}, "PBEsol against r²SCAN+rVV10": {"on_each_member's_sign": {"agree": 3, "disagree": 0}, "on_each_pair's_order": {"agree": 3, "disagree": 0}, "mean_difference": 0.567, "mean_absolute_difference_as_percent_of_the_mean_size": 0.7, "mean_absolute_difference_in_changes_between_members_as_percent_of_their_mean_size": 7.0}, "LDA against r²SCAN+rVV10": {"on_each_member's_sign": {"agree": 3, "disagree": 0}, "on_each_pair's_order": {"agree": 3, "disagree": 0}, "mean_difference": 3.07, "mean_absolute_difference_as_percent_of_the_mean_size": 3.8, "mean_absolute_difference_in_changes_between_members_as_percent_of_their_mean_size": 3.5}}}]}